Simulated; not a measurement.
{"formula": "Y2CrN3", "space_group": "Immm", "property": "Bader charges", "method": {"name": "r²SCAN, with Bader's analysis of the density", "program": "our DFT code", "known_error": "In our tests on over 100 crystals, our DFT code's and VASP's mean charges of an element differed by 0.01 e in the median, and by about 0.3 e at most, in perchlorates, where our DFT code's match a calculation with all the electrons."}, "notes": ["Sites are numbered by element in the order of the structure's list, and are given only where an element's atoms differ by 0.05 e or more.", "A Bader charge is not an oxidation state: in a salt it's usually smaller, and in an alloy it also counts how the atoms share the space.", "Our own script averages the atoms' charges, and gives any maximum of the density on a bond between two like atoms of a non-metal or metalloid to those atoms.", "Electrons between the atoms, as in an electride, count as an atom's unless the density has a maximum there.", "The remaining notes are on the crystal's structure and ground state.", "r²SCAN can give a metal moments that are too large, or that the real one lacks, and can choose the wrong order."], "structure": {"cell": {"a": 3.348, "b": 3.665, "c": 12.665}, "sites": [["Y", "4i", 0, 0, 0.3461], ["Cr", "2a", 0, 0, 0], ["N", "2d", 0.5, 0, 0.5], ["N", "4i", 0, 0, 0.1636]], "relaxed_in": "r²SCAN", "starting_structure": "a calculated one from the Materials Project"}, "values": {"mean_charges_e": {"Y": 1.99, "Cr": 1.25, "N": -1.74}, "charges_of_unlike_sites_e": {"N1": -1.58, "N2": -1.82}, "mean_basin_volumes_Å3": {"Y": 12.7, "Cr": 11.2, "N": 13.7}}, "ground_state": {"method": "r²SCAN", "program": "our DFT code", "energy_above_hull_meV_per_atom": 136, "magnetic_order": "antiferromagnetic"}, "run_times": {"this_property": ["Our DFT code, r²SCAN single point with Bader charges (12 atoms, 600 k-points, spin-polarised): 30 s on 16 vCPUs (Intel Xeon)."]}}